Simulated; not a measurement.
{"formula": "KYbS2", "space_group": "R-3m", "property": "altermagnetism and spin splitting", "method": {"name": "r²SCAN", "program": "dft", "known_error": "Its classing of a given order agreed with a second analysis for all 137 antiferromagnets in our tests, so it is as sure as the calculated order and structure."}, "notes": ["These values belong to the calculated collinear order, which may well not be the real one, and another order would have others.", "The values leave out spin–orbit coupling.", "The remaining notes are on the crystal's structure and ground state.", "r²SCAN binds trivalent Yb too weakly, by about 0.6 eV for each Yb atom beyond its usual error, and divalent YbCl₂ by 0.4, in our tests against measurement. It also puts Yb's filled 4f levels too high, which narrows the gap of a compound of divalent Yb or closes it.", "r²SCAN can give a metal moments that are too large, or that the real one lacks, and can choose the wrong order."], "caution": "The crystal's structure or ground state is in some doubt; see the notes after the results.", "values": {"is_altermagnet": false, "largest_spin_moment_within_a_sphere_μB": 0.77}, "structure": {"cell": {"a": 4.018, "c": 21.696}, "sites": [["K", "3a", 0, 0, 0], ["Yb", "3b", 0, 0, 0.5], ["S", "6c", 0, 0, 0.2327]], "relaxed_in": "r²SCAN", "starting_structure": "a measured one from the Crystallography Open Database"}, "ground_state": {"method": "r²SCAN", "program": "dft", "energy_above_hull_meV_per_atom": 0, "magnetic_order": "antiferromagnetic"}, "notes_on_the_results": {"notes": ["In the calculated order, spins are opposed in 2/3 of the Yb–Yb pairs at 4.02 Å. The real crystal's pattern can be another.", "It isn't an altermagnet, since a translation takes one spin's atoms to the other's, which makes the two spins' bands the same at every k-point. None of the orders that were searched is one.", "The remaining notes are on the crystal's structure and ground state.", "With an open 4f shell on Yb, the crystal may really have a gap: in our tests r²SCAN left none in NaYbS₂, to which HSE06 gave 2.2 eV."]}}